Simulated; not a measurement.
{"formula": "Sr2Rh3Pt", "space_group": "R-3m", "property": "relaxed structure and formation energy", "method": {"name": "r²SCAN", "program": "dft", "known_error": "On alloys and other crystals with few anions or none in our tests, it missed measured formation enthalpies by 0.05 eV per atom and volumes by 1.5% on average. Its competing phases and elements may have used one too. Put on one zero, their energies agreed within 0.13 meV per atom in nine of ten, but about one magnetic run in fifty ended in another state."}, "notes": ["A learned potential took the relaxation's first steps, and DFT finished it. No distortion of lower symmetry was looked for, except any that an order of spins or orbitals brings, so the crystal may be unstable against one.", "The values with spin–orbit coupling rest on a further run, with no atom moved and the spins started along c. All the others leave it out.", "The hull is built from a list of measured and predicted phases of these elements, in the same method. Most of those were relaxed by a learned potential and then loosely by DFT, which in a few left the potential's cell as it was.", "In our tests the cohesive energies of 22 transition metals missed by 0.4 eV per atom on average, and a compound carries its elements' errors in proportion.", "The states at the Fermi level are averaged over about 0.1 eV.", "The formation energy is relative to fcc Sr (ferromagnetic in r²SCAN, unlike the real metal; the moments lower it by about 8 meV per atom), fcc Rh and fcc Pt.", "Our list of phases has no other structure of this formula, so none was compared."], "caution": "Some of these results are doubtful; see the notes after them.", "values": {"formation_energy_eV_per_atom": -0.48, "energy_above_hull_meV_per_atom": 0, "cohesive_energy_eV_per_atom": 4.75, "band_gap_eV": 0.0, "states_at_fermi_level_per_eV_per_atom": 0.76, "unenhanced_sommerfeld_coefficient_mJ_per_K2_per_mol_of_atoms": 1.8, "density_g_per_cm3": 9.82, "volume_Å3_per_atom": 19.14, "magnetic_order": "ferromagnetic", "kind_of_order_is_decided_in_this_method": false, "net_moment_μB_per_formula_unit": 0.18, "formation_energy_with_spin_orbit_eV_per_atom": -0.472, "band_gap_with_spin_orbit_eV": 0.0, "dimensions_of_bonding": 3, "is_polar": false, "nearest_neighbours_Å": {"Rh–Rh": 2.72, "Rh–Pt": 2.74, "Sr–Pt": 3.19}, "neighbours": {"Sr": "3 Pt at 3.19 Å, 9 Rh (6 at 3.19 and 3 at 3.22 Å) and 4 Sr (3 at 3.34 and 1 at 3.35 Å)", "Rh": "4 Rh at 2.72 Å, 2 Pt at 2.74 Å and 6 Sr (4 at 3.19 and 2 at 3.22 Å) [icosahedron]", "Pt": "6 Rh at 2.74 Å and 6 Sr at 3.19 Å [icosahedron]"}, "lowest_mixture_of_other_formulas": [{"formula": "SrRh2", "space_group": "Fd-3m", "share_of_atoms": 0.5, "formation_energy_eV_per_atom": -0.278, "structure_is_from": "the Materials Project"}, {"formula": "SrRhPt", "space_group": "Imma", "share_of_atoms": 0.5, "formation_energy_eV_per_atom": -0.664, "structure_is_from": "Alexandria"}], "energy_above_that_mixture_meV_per_atom": -9}, "structure": {"cell": {"a": 5.437, "c": 13.454}, "sites": [["Sr", "6c", 0, 0, 0.3755], ["Rh", "9d", 0.5, 0, 0.5], ["Pt", "3a", 0, 0, 0]], "relaxed_in": "r²SCAN", "before_relaxation": {"source": "a guess, made by putting other elements into another crystal's structure, and relaxing or resizing it with learned potentials", "space_group": "R-3m", "cell": {"a": 5.431, "c": 13.549}, "sites": [["Sr", "6c", 0, 0, 0.3755], ["Rh", "9d", 0.5, 0, 0.5], ["Pt", "3a", 0, 0, 0]]}}, "notes_on_the_results": {"notes": ["Another state ties with parallel spins, which are shown by convention.", "The relaxed crystal is itself among the listed phases, one built by analogy with a form of Sr₂Rh₃Zn.", "The magnetic order is undecided, since the lowest states are too close to rank with confidence. DFT often gives a metal weak moments that the real one lacks, so this one's may not be real.", "Its states at the Fermi level have no value with spin–orbit coupling, since the ground state and the further runs with it and without it don't all have the same net moment, which may or may not be the coupling's doing."]}, "run_times": {"relaxation_and_ground_state": ["The learned potential PET-MAD, first guess at the structure, which DFT may not use (6 atoms): 10 s on 4 vCPUs (Intel Xeon).", "r²SCAN single point, 10 runs: from 8 s (6 atoms, 108 k-points, spin-polarised) to 32 s (6 atoms, 1,024 k-points, spin-polarised) on 4 vCPUs (AMD EPYC), summing to 3.1 min.", "r²SCAN single point, 4 runs (12 atoms, spin-polarised): from 23 s (200 k-points, light settings) to 54 s (216 k-points, light settings) on 16 vCPUs (AMD EPYC), summing to 2.9 min.", "r²SCAN relaxation, 6 runs: from 10 s (6 atoms, 1,024 k-points, 4 steps) to 1.9 min (12 atoms, 512 k-points, spin-polarised, 7 steps) on 16 vCPUs (AMD EPYC), summing to 3.3 min.", "r²SCAN single point (12 atoms, 512 k-points, spin-polarised): 40 s on 16 vCPUs (AMD EPYC).", "r²SCAN single point with band energies (6 atoms, 1,024 k-points, bands at 189 k-points, spin-polarised): 21 s on 16 vCPUs (AMD EPYC).", "r²SCAN single point with density of states, 2 runs (6 atoms, 196 k-points, 1,568-point k-mesh for the density of states, spin-polarised): 11 to 13 s each on 16 vCPUs (AMD EPYC).", "r²SCAN+SOC single point with density of states (6 atoms, 196 k-points, 1,568-point k-mesh for the density of states): 69 s on 16 vCPUs (AMD EPYC).", "Together these used 2.5 vCPU-hours."]}}